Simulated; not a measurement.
{"formula": "K3Na2I3Br2", "space_group": "I4/mmm", "property": "refractive index and optical absorption", "method": {"name": "r²SCAN+rVV10 by independent particles, moved to HSE06's gap, without excitons, local fields, phonons or spin–orbit coupling", "program": "dft", "known_error": "In our tests on 54 crystals with direct gaps over 1.2 eV, it missed the refractive index measured below the gap by 3% on average, while Abbe numbers were about a quarter too high, and absorption near the edge was often only half the measured."}, "notes": ["If p, d or f levels of I form a band edge, spin–orbit coupling mixes them, which can shrink the spread between polarisations.", "The onsets rest on HSE06's gap, which is too narrow in such halides, and leave out excitons, which lower a real edge and so take back part of that error. In our tests on five, that gap lay from 1.5 eV under the measured edge of absorption to 0.3 above it.", "The remaining notes are on the crystal's structure and ground state.", "The gap of a halide in r²SCAN+rVV10 is typically 25 to 35% too narrow, by our tests.", "With spin–orbit coupling a gap in r²SCAN+rVV10 is usually too narrow, so it needn't be nearer the real one than the gap without."], "caution": "Some of these results are doubtful; see the notes after them.", "structure": {"cell": {"a": 5.074, "c": 30.818}, "sites": [["K", "2a", 0, 0, 0], ["K", "4e", 0, 0, 0.3898], ["Na", "4d", 0, 0.5, 0.25], ["I", "2b", 0, 0, 0.5], ["I", "4e", 0, 0, 0.1172], ["Br", "4e", 0, 0, 0.2865]], "relaxed_in": "r²SCAN+rVV10", "starting_structure": "a calculated one from the Alexandria database"}, "values": {"refractive_index_at_long_wavelengths": 1.67, "electronic_permittivity": 2.78, "refractive_index_at_589_nm": 1.7, "birefringence_at_long_wavelengths": 0.0, "birefringence_at_589_nm": 0.001, "abbe_number": 27, "onset_of_direct_absorption_at_1_per_μm_eV": 4.52, "onset_above_band_gap_eV": 0.05, "onset_of_direct_absorption_at_10_per_μm_eV": 5.81, "direct_absorption_at_589_nm_per_μm": 0, "efficiency_of_an_ideal_solar_cell_0.5_μm_thick_by_direct_absorption_percent": 0.0}, "ground_state": {"method": "r²SCAN+rVV10", "program": "dft", "energy_above_hull_meV_per_atom": 81, "magnetic_order": "none"}, "notes_on_the_results": {"notes": ["Every transition is moved up by 0.48 eV, which makes the least direct gap 4.46 eV, as in HSE06. That is also its band gap.", "The transition across r²SCAN+rVV10's least direct gap, at Γ, is allowed: its Kane energy 2|p|²/m is 2.35 eV, as a mean over polarisations (3.5 across c and 0.00 along c). That is summed over the 2 transitions within about 0.03 eV of the lowest. Another strong transition lies only 0.10 eV higher, and isn't counted.", "Some polarisation reaches 1 per μm at 4.49 eV, and at 4.57 eV all of them do, a spread of 0.08 eV. By axis, it is first reached at 4.49 eV across c and 4.57 eV along c.", "Up to 11 eV, the mean ε₂, smoothed by 0.1 eV, has peaks of 4.7 at 6.8 eV, 4.2 at 8.6 eV and 3.4 at 9.9 eV.", "Spin–orbit coupling, which is left out, narrows the least direct gap by 0.33 eV, and may move the onsets by as much."]}, "run_times": {"this_property": ["HSE06 single point with band energies (10 atoms, 25 k-points, bands at 4 k-points): 26 s on 16 vCPUs (Intel Xeon).", "r²SCAN+rVV10 single point with independent-particle optics (10 atoms, 49 k-points, 122 bands, k·p interpolation between the k-points): 45 s on 4 vCPUs (Intel Xeon).", "r²SCAN+rVV10 single point with independent-particle optics (10 atoms, 49 k-points, 1 k-point for the optics, 31 empty bands): 28 s on 4 vCPUs (Intel Xeon).", "Together these used 12 vCPU-minutes."]}}